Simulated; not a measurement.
{"formula": "HgCdTe2", "space_group": "P-4m2", "property": "phonon spectrum", "method": {"name": "harmonic phonons by finite displacements in r²SCAN+rVV10", "program": "The DFT code for the forces and phonopy 4.13 for the interpolation, with our own scripts for the force constants and sums", "known_error": "In our tests of r²SCAN on insulators without moments, the highest optical frequency at Γ, without any longitudinal shift, was typically 1.3% from the measured one (91 crystals) and the entropy at 298 K 1.2% (62), with nine in ten within about 6 and 4%, but one soft polar mode was 30% too low."}, "notes": ["The force constants are from frozen waves at 7 distinct wavevectors, on a superlattice that is at least 13 Å across.", "The LO–TO splitting is from Born charges and ε∞ found by perturbation theory with r²SCAN.", "The optical frequencies at Γ are without the shift of the longitudinal modes.", "The sums over the modes are given whether or not the crystal survives to each temperature, and leave out anharmonicity and thermal expansion.", "An instability between the calculated wavevectors could be missed, as could a weak one to a uniform strain.", "The Debye temperature is that of a Debye spectrum with the same mean frequency, and can lie far from the usual one, which rests on the sound waves.", "The dispersion's lines are in the reciprocal axes of the conventional cell, and run from Γ up to the wave that doubles the primitive cell. A point with * is interpolated, which is least sure for the lowest branches, and can make a real mode imaginary. At ζ = 0 the longitudinal modes have their shift for that direction.", "The values leave out spin–orbit coupling.", "The remaining notes are on the crystal's structure and ground state.", "The ground state's two gaps alone don't show whether spin–orbit coupling has inverted the bands.", "With spin–orbit coupling a gap in r²SCAN+rVV10 is usually too narrow, unless the bands are inverted, so it needn't be nearer the real one than the gap without."], "caution": "The crystal's structure or ground state is in some doubt; see the notes after the results.", "structure": {"cell": {"a": 4.615, "c": 6.511}, "sites": [["Hg", "1a", 0, 0, 0], ["Cd", "1c", 0.5, 0.5, 0.5], ["Te", "2g", 0, 0.5, 0.2511]], "relaxed_in": "r²SCAN+rVV10", "starting_structure": "an ordered model of a disordered alloy, made by putting other elements into a structure from the Materials Project or the Crystallography Open Database and relaxing it with the learned potential PET-OMat"}, "values": {"has_imaginary_modes": false, "highest_frequency_cm-1": 157, "optical_frequencies_at_gamma_cm-1": [20, 20, 99, 119, 119, 130, 134, 148, 148], "highest_longitudinal_frequency_at_gamma_cm-1": 156, "frequencies_at_zone_boundary_cm-1": {"M": [10, 21, 21, 31, 107, 107, 129, 131, 132, 145, 145, 150], "R": [17, 19, 23, 25, 87, 96, 120, 128, 134, 145, 145, 146], "A": [20, 36, 36, 41, 100, 100, 121, 123, 142, 145, 145, 156], "X": [21, 30, 33, 39, 81, 87, 121, 126, 138, 142, 145, 156], "Z": [21, 21, 31, 31, 61, 75, 121, 121, 134, 146, 146, 156]}, "dispersion_cm-1": {"(ζ, 0, 0)": {"ζ = 0": [0, 0, 0, 20, 21, 99, 119, 130, 133, 134, 148, 156], "ζ = 1/8*": [13, 14, 22, 22, 29, 99, 119, 127, 133, 138, 148, 157], "ζ = 1/4*": [20, 24, 26, 31, 50, 98, 121, 124, 135, 140, 147, 157], "ζ = 3/8*": [21, 29, 29, 38, 69, 94, 121, 125, 139, 140, 146, 156], "ζ = 1/2": [21, 30, 33, 39, 81, 87, 121, 126, 138, 142, 145, 156]}, "(ζ, ζ, 0)": {"ζ = 0": [0, 0, 0, 20, 21, 99, 119, 130, 133, 134, 148, 156], "ζ = 1/8*": [14, 20, 21, 31, 35, 98, 122, 125, 134, 137, 148, 157], "ζ = 1/4*": [19, 22, 29, 40, 68, 99, 123, 128, 138, 138, 149, 157], "ζ = 3/8*": [14, 22, 27, 35, 94, 104, 125, 131, 134, 143, 149, 151], "ζ = 1/2": [10, 21, 21, 31, 107, 107, 129, 131, 132, 145, 145, 150]}, "(0, 0, ζ)": {"ζ = 0": [0, 0, 0, 20, 20, 104, 119, 119, 130, 148, 148, 153], "ζ = 1/8*": [6, 6, 19, 22, 22, 100, 119, 119, 131, 148, 148, 154], "ζ = 1/4*": [13, 13, 27, 27, 36, 93, 120, 120, 133, 147, 147, 155], "ζ = 3/8*": [18, 18, 30, 30, 51, 83, 121, 121, 134, 146, 146, 156], "ζ = 1/2": [21, 21, 31, 31, 61, 75, 121, 121, 134, 146, 146, 156]}}, "density_of_states": {"bin_width_cm-1": 10, "percent_of_modes": [0, 3, 18, 10, 2, 1, 1, 2, 4, 7, 1, 0, 16, 9, 16, 8]}, "mean_frequency_cm-1": 92, "mean_frequency_by_element_cm-1": {"Hg": 58, "Cd": 94, "Te": 108}, "debye_temperature_of_the_mean_frequency_K": 177, "widest_gap_cm-1": 12, "branch_groups": [{"branches": 6, "range_cm-1": [0, 107], "kinetic_energy_percent": {"Hg": 41, "Te": 31, "Cd": 28}}, {"branches": 6, "range_cm-1": [119, 157], "kinetic_energy_percent": {"Te": 69, "Cd": 22}}], "zero_point_energy_meV_per_atom": 17.2, "vibrational_free_energy_meV_per_atom": {"50 K": 14, "100 K": 4, "200 K": -32, "298 K": -79, "600 K": -269, "1000 K": -581}, "vibrational_entropy_J_per_K_mol_atoms": {"50 K": 13.3, "100 K": 25.7, "200 K": 41.4, "298 K": 51.1, "600 K": 68.3, "1000 K": 81.0}, "isochoric_heat_capacity_J_per_K_mol_atoms": {"50 K": 14.3, "100 K": 20.9, "200 K": 23.8, "298 K": 24.4, "600 K": 24.8, "1000 K": 24.9}, "isochoric_specific_heat_at_298_K_J_per_g_K": 0.172, "mean_on_site_force_constant_N_per_m": {"Hg": 62, "Cd": 76, "Te": 104}, "rms_displacement_along_one_axis_at_298_K_Å": {"Hg": 0.202, "Cd": 0.168, "Te": 0.148}, "rms_displacement_along_one_axis_at_0_K_Å": {"Hg": 0.049, "Cd": 0.05, "Te": 0.043}, "rms_displacement_by_axis_at_298_K_Å": {"Hg": {"c": 0.215, "perpendicular to c": 0.196}, "Cd": {"c": 0.164, "perpendicular to c": 0.17}, "Te": {"c": 0.145, "perpendicular to c": 0.149}}}, "ground_state": {"method": "r²SCAN+rVV10", "program": "dft", "energy_above_hull_meV_per_atom": 5, "magnetic_order": "none"}, "notes_on_the_results": {"notes": ["The zone's boundary is listed only where a wave doubles the cell. The softest mode there has 78% of its kinetic energy on Hg and 22% on Te. Hg moves furthest.", "The remaining notes are on the crystal's structure and ground state.", "In r²SCAN+rVV10, a gap as narrow as this crystal's is often half the real one, or less."]}, "run_times": {"this_property": ["r²SCAN+rVV10 single point (4 atoms, 512 k-points): 10 s on 4 vCPUs (AMD EPYC).", "r²SCAN+rVV10 single point, 27 runs: from 11 s (4 atoms, 512 k-points) to 50 s (16 atoms, 128 k-points) on 16 vCPUs (AMD EPYC), summing to 11 min.", "r²SCAN DFPT permittivity and Born charges with their ground state (4 atoms, 256 k-points, 1,372-point k-mesh for the density and further k-points of its own for the field's response): 79 s on 4 vCPUs (AMD EPYC).", "phonopy, phonon spectrum and thermal properties from given force constants (4 atoms): 1 s on 4 vCPUs (Intel Xeon).", "phonopy, phonon density of states from given force constants (4 atoms): 1 s on 4 vCPUs (Intel Xeon).", "phonopy, phonon dispersion from given force constants (4 atoms): 1 s on 4 vCPUs (Intel Xeon).", "Together these used 3.0 vCPU-hours."]}}